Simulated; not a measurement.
{"formula": "In2Ga3Sn", "space_group": "C2/c", "property": "Mössbauer parameters", "of": {"nucleus": "119Sn"}, "method": {"name": "r²SCAN", "program": "dft", "known_error": "In our tests its isomer shifts missed 27 measured ones by 0.12 mm/s on average, and its splittings were typically a quarter off, and too large for tin(II)."}, "notes": ["The parameters are for atoms at rest. Velocities are for the γ ray of 23.87 keV. The splitting has the sign of eQVzz, for the excited level's tabulated quadrupole moment Q of −132 mb (Stone, IAEA, INDC(NDS)-0833, 2021).", "The isomer shift is against CaSnO₃ or SnO₂, from the density at the nucleus by a straight line that is fitted to the measured shifts of 27 sites. How well it ranks similar crystals hasn't been tested.", "Spin–orbit coupling is left out, which can move the gradients at and beside In and Sn. In our tests it moved some heavy elements' by next to nothing, and Bi's in Bi₂Se₃ by over half.", "The remaining notes are on the crystal's structure and ground state.", "r²SCAN puts grey tin, the reference for Sn, about 0.1 eV per atom too far below white tin, the metal (against the real difference in Mehl et al., arXiv:2010.07168). So a metal's formation energy can be about 0.1 eV too high for each Sn atom, as our fit to measured intermetallics also finds, with a wide scatter. That changes its energy above the hull only where elemental Sn is a competing phase."], "caution": "The crystal's structure or ground state is in some doubt; see the notes after the results.", "structure": {"cell": {"a": 5.711, "b": 9.522, "c": 10.449, "beta": 106.41}, "sites": [["In", "8f", 0.0813, 0.113, 0.4057], ["Ga", "4e", 0, 0.8279, 0.25], ["Ga", "8f", 0.1014, 0.3651, 0.9574], ["Sn", "4e", 0, 0.4127, 0.25]], "relaxed_in": "r²SCAN", "starting_structure": "a calculated one from the Alexandria database"}, "values": {"sites": {"Sn": {"isomer_shift_mm_per_s": 2.76, "quadrupole_splitting_mm_per_s": -0.44, "Vzz_1e21_V_per_m2": 5.13, "asymmetry": 0.53, "Vzz_axis": "at 46° to its shortest bond (to Ga)"}}}, "ground_state": {"method": "r²SCAN", "program": "dft", "energy_above_hull_meV_per_atom": 125, "magnetic_order": "none"}, "notes_on_the_results": {"notes": ["By Löwdin's projections, Sn's valence shell holds 1.52 s and 2.19 p electrons, of which the p orbital along the axis of Vzz holds 0.69 electrons, and the two across it 0.75 each on average. These counts move charge from anions to cations, so they compare only between sites with like neighbours, and to about 0.03 electron. In our tests an imbalance of under 0.2 electron followed the gradient poorly. In a few test crystals an s electron was worth about +3.6 mm/s of shift, and a p electron −0.4.", "The remaining notes are on the crystal's structure and ground state.", "Started from a learned potential's guess instead, DFT relaxes the crystal into another form, with space group C2/c and 22.68 Å³ per atom, which is 42 meV per atom lower, and which the energy above the hull doesn't count."]}, "run_times": {"this_property": ["r²SCAN single point with electric field gradients, 2 runs (12 atoms): 15 s (324 k-points) and 23 s (726 k-points) on 16 vCPUs (AMD EPYC).", "r²SCAN single point (12 atoms, 324 k-points): 23 s on 16 vCPUs (AMD EPYC).", "Together these used 16 vCPU-minutes."]}}